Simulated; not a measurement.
{"formula": "Li2PuPN", "space_group": "I4/mcm", "property": "electric field gradients and quadrupole couplings", "method": {"name": "r²SCAN", "program": "dft", "known_error": "In our tests on 74 crystals, none a known magnet or with a U, 83 quadrupole couplings lay typically 10% from the measured ones, but small ones can be far off, and in four salts with nearly degenerate d orbitals Fe's Mössbauer splittings were mostly 1.6 to 3 times too large."}, "notes": ["The gradients are for atoms at rest. Vzz is the tensor's principal value of largest size. A coupling is the size of eQVzz/h, for the isotope's tabulated quadrupole moment Q (Stone, IAEA, INDC(NDS)-0833, 2021).", "Spin–orbit coupling is left out, which can move the gradients at and beside Pu. In our tests it moved some heavy elements' by next to nothing, and Bi's in Bi₂Se₃ by over half.", "The gradients are those of the magnetic state, whose order, uneven filling of the orbitals or slight distortion can give a site a gradient or an asymmetry that the structure's symmetry forbids. Where it makes a site's atoms differ, the largest is given. An NQR line leaves out the hyperfine field of that order, which would split it.", "The remaining notes are on the crystal's structure and ground state.", "A partly filled 5f shell has several states in r²SCAN, and a calculation can end in one that is up to 0.1 eV per atom above the lowest, with another gap and another ranking of the magnetic orders.", "r²SCAN puts the filled 5f levels of plutonium too high and the empty ones too low, so the real gap may be much wider than r²SCAN's.", "The ground state's two gaps alone don't show whether spin–orbit coupling has inverted the bands.", "With spin–orbit coupling a gap in r²SCAN is usually too narrow, unless the bands are inverted, so it needn't be nearer the real one than the gap without.", "r²SCAN can choose the wrong magnetic order, or give one to a crystal that really has none."], "caution": "The crystal's structure or ground state is in some doubt; see the notes after the results.", "structure": {"cell": {"a": 5.826, "c": 8.768}, "sites": [["Li", "8h", 0.167, 0.667, 0], ["Pu", "4a", 0, 0, 0.25], ["P", "4b", 0, 0.5, 0.25], ["N", "4c", 0, 0, 0]], "relaxed_in": "r²SCAN", "starting_structure": "a calculated one from the Alexandria database"}, "values": {"sites": {"Li": {"Vzz_1e21_V_per_m2": -0.196, "asymmetry": 0.14, "isotope": "7Li", "quadrupole_coupling_size_MHz": 0.189, "highest_NQR_line_MHz": 0.095}, "Pu": {"Vzz_1e21_V_per_m2": null}, "P": {"Vzz_1e21_V_per_m2": 0.93, "asymmetry": 0.1}, "N": {"Vzz_1e21_V_per_m2": 1.12, "asymmetry": 0.27, "Vzz_axis": "at right angles to c", "isotope": "14N", "quadrupole_coupling_size_MHz": 0.554, "highest_NQR_line_MHz": 0.452}}}, "ground_state": {"method": "r²SCAN", "program": "dft", "energy_above_hull_meV_per_atom": 43, "magnetic_order": "antiferromagnetic"}, "notes_on_the_results": {"notes": ["In 10²¹ V/m², Vzz comes out as −31.7 (asymmetry 0.54) at Pu. That isn't given as a value, since the f shell may be partly filled, and this calculation can't be relied on for which of its orbitals are filled.", "By Löwdin's projections, N's p orbital along the axis of Vzz holds 1.40 electrons, and the two across it 1.38 each on average. These counts move charge from anions to cations, so they compare only between sites with like neighbours, and to about 0.03 electron. In our tests an imbalance of under 0.2 electron followed the gradient poorly.", "The remaining notes are on the crystal's structure and ground state.", "The ground state's moments on plutonium are the spins alone, without the orbital moments that spin–orbit coupling brings. The real moments on plutonium, and their order, may be quite different, or they may vanish.", "In its magnetic order, a distortion strains the crystal by up to 0.7% and shifts atoms by up to 0.01 Å, which is averaged out in the structure that is given."]}, "run_times": {"this_property": ["r²SCAN single point with electric field gradients (20 atoms, 144 k-points, spin-polarised): 39 s on 16 vCPUs (Intel Xeon).", "r²SCAN single point (20 atoms, 144 k-points, spin-polarised): 48 s on 16 vCPUs (Intel Xeon).", "Together these used 23 vCPU-minutes."]}}